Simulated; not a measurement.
{"material": "amorphous Nb₀.₈Y₀.₂O₂.₃ on Ga₂AsSb", "family": "amorphous insulators on silicon, germanium and other cubic channels", "design": {"channel": "Ga2AsSb", "host": "Nb", "guest": "Y", "share": 0.2, "nitrogen": 0}, "what": "one periodic stack of amorphous Nb₀.₈Y₀.₂O₂.₃ and Ga₂AsSb(001), with two interfaces", "formula": "Ga48Nb32Y8As20O104Sb20", "method": "A stack is periodic, with two abrupt interfaces on Ga₂AsSb(001), and has no native oxide, interlayer, hydrogen or fixed charge. Both of the channel's faces end in Ga. The insulator has just enough extra anions to take the electrons of the faces' cut bonds. The channel is an unstrained, ordered cell of eight atoms, and not a random alloy. The insulator was melted and quenched between the faces by the learned potential PET-MAD, with every mass set to 25 u, under restraints that keep the channel whole, its back bonds free of anions, the anions apart and the film unpolarised. Then r²SCAN relaxed it for up to about eight steps at one k-point, with the channel's inner planes held, and lined up the two sides by the potentials at their atoms. The insulator's edges are medians over 6 cells of the glass alone, which PET-MAD quenched and r²SCAN relaxed. They are from PBE0 with 1/ε∞ of exact exchange, in one snapshot of PET-MAD's zero-point and 300 K vibrations. The channel's edges are HSE06's at r²SCAN's lattice, with the valence edge raised as spin–orbit coupling raises r²SCAN's. The code is our DFT code, but for the channel's lattice and spin–orbit shift and the glass's ε∞, which are VASP's.", "check_against_measurements": {"summary": "This method failed its check, against internal photoemission from one group on 12 channels and photoemission from seven groups on silicon. Between channels, a change in the insulator's conduction edge over the channel's valence edge was 0.68 eV off (root mean square), where 0.5 was allowed and predicting no change gives 0.70. A change of insulator was 0.69 eV off for electrons, against 0.64, and 0.87 for holes, against 0.92. Without silica, both were about twice as far off as predicting no change. Against internal photoemission, the conduction edges of insulators other than silica lay 0.5 eV too low on silicon, on average, and 0.5 eV too high on germanium. Barriers for holes were 0.7 eV too high on average, and Al₂O₃'s and HfO₂'s on silicon 0.9 to 2.3 eV too high. Nine of the alloy channels weren't compared, SiGe among them. The channel's gap, which the barrier for electrons subtracts, is unchecked, as are the density, the permittivity and the bonds.", "properties": {}}, "caveats": ["The potential feels no long-range field, and it sets where the ions near the interface end up, and so the interface's dipole. Melting eight pairs again in r²SCAN moved their mean barriers by up to 0.7 eV, and the standard errors leave that out.", "A stack has a gap if r²SCAN gives it over 0.3 eV at its one k-point. The others are averaged in, and the mean is unsound if they are the majority.", "By our own rule, a cell is partly crystallised if its cations' strongest Bragg peak is over half a perfect crystal's. Glassy ones have 0.15 to 0.4 of it, and some lie between.", "The hybrid's gaps of these glasses can miss those of real films by about 2 eV either way. Silica's is 9.9 eV against a measured 8.9 (Afanas'ev and Stesmans, 2000)."], "this_stack": {"electron_barrier_ev": 1.502, "hole_barrier_ev": 3.395, "r2scan_gap_at_one_k_point_ev": 1.346}, "mean_of_all_stacks": {"electron_barrier_ev": 1.167, "hole_barrier_ev": 3.73, "percent_with_a_gap": 100.0}, "partly_crystallised": false, "strongest_bragg_peak_of_the_cations": 0.223, "mean_atom_of_the_channel_faces": {"bonds_to_insulator_anions": 2.0, "bonds_to_insulator_cations": 0.0, "bonds_along_the_face": 0.0, "share_with_under_four_bonds": 0.0}, "largest_force_left_ev_angstrom": 0.087, "quench_ps": 14.1, "structure_from_learned_potential": {"lattice_angstrom": [[11.814, 0.0, 0.0], [0.0, 11.814, 0.0], [0.0, 0.0, 35.182]], "sites_fractional": [["Ga", 0.0259, 0.0265, 0.4117], ["Ga", 0.2211, 0.2186, 0.4193], ["Ga", 0.026, 0.4737, 0.4123], ["Ga", 0.2286, 0.7866, 0.4182], ["Ga", 0.4611, 0.9406, 0.4215], ["Ga", 0.7908, 0.2998, 0.4232], ["Ga", 0.5197, 0.5352, 0.4171], ["Ga", 0.738, 0.7219, 0.4182], ["As", 0.135, 0.3556, 0.3714], ["Sb", 0.3862, 0.1194, 0.3824], ["As", 0.1245, 0.8907, 0.3704], ["Sb", 0.3593, 0.636, 0.3782], ["As", 0.6342, 0.389, 0.3821], ["Sb", 0.8664, 0.137, 0.3782], ["As", 0.6229, 0.8638, 0.3805], ["Sb", 0.8919, 0.6207, 0.377], ["Ga", 0.005, 0.2446, 0.3334], ["Ga", 0.2515, 0.0113, 0.3345], ["Ga", 0.0131, 0.7541, 0.3342], ["Ga", 0.243, 0.5003, 0.335], ["Ga", 0.5147, 0.2529, 0.3392], ["Ga", 0.7356, 0.9985, 0.3378], ["Ga", 0.5063, 0.747, 0.3362], ["Ga", 0.7452, 0.504, 0.336], ["As", 0.125, 0.125, 0.2938], ["Sb", 0.375, 0.375, 0.2938], ["As", 0.125, 0.625, 0.2938], ["Sb", 0.375, 0.875, 0.2938], ["As", 0.625, 0.125, 0.2938], ["Sb", 0.875, 0.375, 0.2938], ["As", 0.625, 0.625, 0.2938], ["Sb", 0.875, 0.875, 0.2938], ["Ga", 0.0087, 0.0, 0.2518], ["Ga", 0.2413, 0.25, 0.2518], ["Ga", 0.0087, 0.5, 0.2518], ["Ga", 0.2413, 0.75, 0.2518], ["Ga", 0.5087, 0.0, 0.2518], ["Ga", 0.7413, 0.25, 0.2518], ["Ga", 0.5087, 0.5, 0.2518], ["Ga", 0.7413, 0.75, 0.2518], ["As", 0.125, 0.375, 0.2099], ["Sb", 0.375, 0.125, 0.2099], ["As", 0.125, 0.875, 0.2099], ["Sb", 0.375, 0.625, 0.2099], ["As", 0.625, 0.375, 0.2099], ["Sb", 0.875, 0.125, 0.2099], ["As", 0.625, 0.875, 0.2099], ["Sb", 0.875, 0.625, 0.2099], ["Ga", 0.0087, 0.25, 0.1679], ["Ga", 0.2413, 0.0, 0.1679], ["Ga", 0.0087, 0.75, 0.1679], ["Ga", 0.2413, 0.5, 0.1679], ["Ga", 0.5087, 0.25, 0.1679], ["Ga", 0.7413, 0.0, 0.1679], ["Ga", 0.5087, 0.75, 0.1679], ["Ga", 0.7413, 0.5, 0.1679], ["As", 0.125, 0.125, 0.1259], ["Sb", 0.375, 0.375, 0.1259], ["As", 0.125, 0.625, 0.1259], ["Sb", 0.375, 0.875, 0.1259], ["As", 0.625, 0.125, 0.1259], ["Sb", 0.875, 0.375, 0.1259], ["As", 0.625, 0.625, 0.1259], ["Sb", 0.875, 0.875, 0.1259], ["Ga", 0.0032, 0.0103, 0.0849], ["Ga", 0.2374, 0.252, 0.0835], ["Ga", 0.0066, 0.5095, 0.0828], ["Ga", 0.235, 0.7514, 0.084], ["Ga", 0.5086, 0.0074, 0.0839], ["Ga", 0.7359, 0.2506, 0.0838], ["Ga", 0.5063, 0.5081, 0.0844], ["Ga", 0.7396, 0.7485, 0.0829], ["As", 0.1212, 0.3809, 0.0422], ["Sb", 0.3844, 0.142, 0.0418], ["As", 0.1184, 0.8858, 0.045], ["Sb", 0.3711, 0.6316, 0.0413], ["As", 0.6262, 0.3865, 0.0447], ["Sb", 0.8746, 0.1345, 0.0405], ["As", 0.6218, 0.8792, 0.0419], ["Sb", 0.8783, 0.6373, 0.0384], ["Ga", 0.9811, 0.291, 0.9986], ["Ga", 0.2641, 0.9872, 0.0098], ["Ga", 0.9821, 0.8011, 0.9989], ["Ga", 0.2594, 0.4807, 0.0014], ["Ga", 0.4845, 0.3072, 0.0009], ["Ga", 0.7653, 0.978, 0.0027], ["Ga", 0.473, 0.7902, 0.0018], ["Ga", 0.7716, 0.4733, 0.0021], ["Nb", 0.5387, 0.1325, 0.829], ["O", 0.4424, 0.9171, 0.5492], ["O", 0.012, 0.5631, 0.7971], ["O", 0.8794, 0.9013, 0.9748], ["O", 0.191, 0.9923, 0.5554], ["O", 0.2614, 0.6617, 0.668], ["O", 0.6272, 0.0174, 0.6904], ["O", 0.7116, 0.2009, 0.7105], ["O", 0.946, 0.8067, 0.817], ["O", 0.7519, 0.9586, 0.76], ["O", 0.6229, 0.6871, 0.7142], ["Nb", 0.723, 0.6215, 0.8421], ["Nb", 0.3413, 0.6869, 0.6285], ["O", 0.2115, 0.5392, 0.9538], ["O", 0.8579, 0.9748, 0.6808], ["O", 0.7445, 0.2381, 0.4688], ["O", 0.916, 0.9078, 0.6002], ["O", 0.6837, 0.5517, 0.9684], ["Nb", 0.5508, 0.1694, 0.6866], ["O", 0.9072, 0.1413, 0.7353], ["Nb", 0.9364, 0.1941, 0.8479], ["O", 0.3821, 0.3279, 0.7851], ["O", 0.0809, 0.1648, 0.8737], ["O", 0.1595, 0.3984, 0.8239], ["O", 0.2644, 0.237, 0.7133], ["O", 0.4451, 0.7962, 0.6453], ["O", 0.6918, 0.4384, 0.6083], ["Nb", 0.1671, 0.6765, 0.9262], ["O", 0.884, 0.0752, 0.5203], ["O", 0.0088, 0.1448, 0.6012], ["Nb", 0.8052, 0.963, 0.6301], ["O", 0.9037, 0.3507, 0.8379], ["O", 0.8741, 0.6041, 0.8518], ["O", 0.5869, 0.2851, 0.8193], ["Y", 0.68, 0.646, 0.5021], ["O", 0.6934, 0.8574, 0.6316], ["O", 0.2608, 0.301, 0.4624], ["O", 0.3646, 0.3829, 0.9791], ["O", 0.0625, 0.2226, 0.9598], ["O", 0.2686, 0.7983, 0.9182], ["O", 0.8502, 0.0938, 0.8224], ["Nb", 0.3587, 0.2421, 0.5993], ["O", 0.6502, 0.8209, 0.5169], ["O", 0.9125, 0.2955, 0.5209], ["O", 0.1543, 0.0493, 0.699], ["Y", 0.0085, 0.0001, 0.558], ["Nb", 0.7413, 0.2746, 0.6124], ["O", 0.6054, 0.9798, 0.8326], ["Nb", 0.2739, 0.4535, 0.4703], ["O", 0.3951, 0.3795, 0.857], ["O", 0.5753, 0.564, 0.5449], ["O", 0.6965, 0.6597, 0.8953], ["Nb", 0.5921, 0.6164, 0.9325], ["O", 0.2573, 0.025, 0.8937], ["Nb", 0.972, 0.8086, 0.4724], ["O", 0.7237, 0.0423, 0.954], ["O", 0.4609, 0.0598, 0.9458], ["Nb", 0.3304, 0.666, 0.8419], ["O", 0.7243, 0.2728, 0.5582], ["O", 0.8723, 0.3807, 0.9801], ["Nb", 0.0519, 0.2631, 0.6306], ["O", 0.033, 0.0056, 0.924], ["Nb", 0.3417, 0.9453, 0.9264], ["O", 0.6238, 0.2513, 0.6449], ["Y", 0.5818, 0.8331, 0.6797], ["O", 0.1174, 0.1216, 0.4363], ["O", 0.0453, 0.2165, 0.8058], ["Nb", 0.2762, 0.1062, 0.6756], ["O", 0.3991, 0.1371, 0.8468], ["O", 0.4762, 0.6973, 0.8716], ["O", 0.2705, 0.488, 0.5204], ["O", 0.2445, 0.5674, 0.5936], ["O", 0.8701, 0.3061, 0.6403], ["Nb", 0.5168, 0.8398, 0.8494], ["O", 0.2456, 0.3226, 0.5695], ["Y", 0.8644, 0.3185, 0.7077], ["Nb", 0.5639, 0.9482, 0.5167], ["O", 0.4697, 0.9154, 0.8935], ["O", 0.057, 0.6749, 0.8888], ["O", 0.8687, 0.1459, 0.8983], ["Nb", 0.1708, 0.4624, 0.5671], ["O", 0.3829, 0.1186, 0.5724], ["O", 0.6506, 0.0762, 0.5281], ["Nb", 0.8787, 0.0025, 0.9223], ["O", 0.2481, 0.1442, 0.7808], ["O", 0.41, 0.074, 0.7057], ["O", 0.764, 0.1059, 0.6103], ["O", 0.0345, 0.2605, 0.6831], ["Nb", 0.9318, 0.4324, 0.5007], ["O", 0.496, 0.1127, 0.7771], ["Nb", 0.3115, 0.9477, 0.5823], ["O", 0.1794, 0.7085, 0.8262], ["Y", 0.2371, 0.2334, 0.8392], ["O", 0.2727, 0.5886, 0.8854], ["O", 0.2471, 0.2562, 0.908], ["O", 0.3467, 0.8562, 0.4397], ["O", 0.1389, 0.509, 0.4478], ["O", 0.3607, 0.8866, 0.9842], ["O", 0.8253, 0.7327, 0.4646], ["O", 0.7636, 0.4688, 0.7169], ["Nb", 0.0201, 0.4016, 0.8023], ["O", 0.2146, 0.2201, 0.6343], ["Nb", 0.6683, 0.5636, 0.7436], ["O", 0.2974, 0.0023, 0.6328], ["O", 0.9495, 0.9413, 0.4476], ["O", 0.4706, 0.3498, 0.5828], ["O", 0.6084, 0.1532, 0.8844], ["Nb", 0.7824, 0.054, 0.7212], ["O", 0.232, 0.0451, 0.9618], ["O", 0.5263, 0.9776, 0.4675], ["O", 0.6279, 0.6271, 0.4419], ["O", 0.5757, 0.264, 0.9602], ["O", 0.4238, 0.1993, 0.6476], ["O", 0.6645, 0.7737, 0.8315], ["O", 0.7486, 0.6146, 0.786], ["Nb", 0.5939, 0.1293, 0.9347], ["O", 0.5256, 0.7412, 0.9561], ["O", 0.8339, 0.9136, 0.8843], ["O", 0.4202, 0.4896, 0.4548], ["Y", 0.3329, 0.4261, 0.9149], ["O", 0.4945, 0.5037, 0.9214], ["O", 0.0498, 0.4969, 0.5286], ["O", 0.1053, 0.7524, 0.4504], ["O", 0.2744, 0.7977, 0.5923], ["Nb", 0.018, 0.6824, 0.8337], ["Nb", 0.4931, 0.4171, 0.8173], ["O", 0.0025, 0.3604, 0.7513], ["O", 0.5532, 0.4828, 0.7664], ["O", 0.995, 0.8438, 0.5211], ["Nb", 0.7744, 0.1806, 0.5172], ["Nb", 0.1475, 0.1414, 0.9253], ["O", 0.5008, 0.2725, 0.7199], ["Y", 0.7912, 0.9188, 0.8203], ["O", 0.9164, 0.399, 0.4446], ["O", 0.0783, 0.7386, 0.9639], ["Nb", 0.5534, 0.4853, 0.589], ["O", 0.3925, 0.8186, 0.8195], ["O", 0.0624, 0.4033, 0.6041], ["O", 0.8099, 0.5177, 0.5111], ["Y", 0.0949, 0.1819, 0.7419], ["Nb", 0.3745, 0.2021, 0.754], ["O", 0.4691, 0.5722, 0.6216], ["O", 0.6181, 0.5028, 0.8412], ["O", 0.3854, 0.5615, 0.8108]]}, "structure_after_r2scan": {"lattice_angstrom": [[11.814, 0.0, 0.0], [0.0, 11.814, 0.0], [0.0, 0.0, 35.182]], "sites_fractional": [["Ga", 0.0226, 0.0219, 0.4116], ["Ga", 0.221, 0.2107, 0.418], ["Ga", 0.008, 0.4597, 0.4121], ["Ga", 0.2275, 0.782, 0.4174], ["Ga", 0.4596, 0.9334, 0.4217], ["Ga", 0.7784, 0.2873, 0.424], ["Ga", 0.5092, 0.5293, 0.4177], ["Ga", 0.7296, 0.7145, 0.4172], ["As", 0.1345, 0.3547, 0.3725], ["Sb", 0.3878, 0.1144, 0.3828], ["As", 0.1231, 0.8888, 0.3703], ["Sb", 0.3582, 0.6349, 0.3775], ["As", 0.6275, 0.3836, 0.3828], ["Sb", 0.8622, 0.1314, 0.3786], ["As", 0.6186, 0.8586, 0.3802], ["Sb", 0.8881, 0.6173, 0.377], ["Ga", 0.0018, 0.2416, 0.334], ["Ga", 0.2511, 0.0102, 0.3346], ["Ga", 0.0111, 0.7516, 0.3343], ["Ga", 0.2411, 0.4989, 0.3349], ["Ga", 0.5125, 0.2505, 0.3389], ["Ga", 0.7339, 0.9959, 0.3375], ["Ga", 0.5043, 0.745, 0.3351], ["Ga", 0.7411, 0.4996, 0.3363], ["As", 0.125, 0.125, 0.2938], ["Sb", 0.375, 0.375, 0.2938], ["As", 0.125, 0.625, 0.2938], ["Sb", 0.375, 0.875, 0.2938], ["As", 0.625, 0.125, 0.2938], ["Sb", 0.875, 0.375, 0.2938], ["As", 0.625, 0.625, 0.2938], ["Sb", 0.875, 0.875, 0.2938], ["Ga", 0.0087, 0.0, 0.2518], ["Ga", 0.2413, 0.25, 0.2518], ["Ga", 0.0087, 0.5, 0.2518], ["Ga", 0.2413, 0.75, 0.2518], ["Ga", 0.5087, 0.0, 0.2518], ["Ga", 0.7413, 0.25, 0.2518], ["Ga", 0.5087, 0.5, 0.2518], ["Ga", 0.7413, 0.75, 0.2518], ["As", 0.125, 0.375, 0.2099], ["Sb", 0.375, 0.125, 0.2099], ["As", 0.125, 0.875, 0.2099], ["Sb", 0.375, 0.625, 0.2099], ["As", 0.625, 0.375, 0.2099], ["Sb", 0.875, 0.125, 0.2099], ["As", 0.625, 0.875, 0.2099], ["Sb", 0.875, 0.625, 0.2099], ["Ga", 0.0087, 0.25, 0.1679], ["Ga", 0.2413, 0.0, 0.1679], ["Ga", 0.0087, 0.75, 0.1679], ["Ga", 0.2413, 0.5, 0.1679], ["Ga", 0.5087, 0.25, 0.1679], ["Ga", 0.7413, 0.0, 0.1679], ["Ga", 0.5087, 0.75, 0.1679], ["Ga", 0.7413, 0.5, 0.1679], ["As", 0.125, 0.125, 0.1259], ["Sb", 0.375, 0.375, 0.1259], ["As", 0.125, 0.625, 0.1259], ["Sb", 0.375, 0.875, 0.1259], ["As", 0.625, 0.125, 0.1259], ["Sb", 0.875, 0.375, 0.1259], ["As", 0.625, 0.625, 0.1259], ["Sb", 0.875, 0.875, 0.1259], ["Ga", 0.0057, 0.0071, 0.0849], ["Ga", 0.2402, 0.248, 0.0839], ["Ga", 0.0088, 0.5066, 0.0835], ["Ga", 0.2382, 0.7471, 0.0841], ["Ga", 0.511, 0.0043, 0.0845], ["Ga", 0.7382, 0.2467, 0.0841], ["Ga", 0.5085, 0.5053, 0.0845], ["Ga", 0.7419, 0.745, 0.0835], ["As", 0.1201, 0.3734, 0.0432], ["Sb", 0.3844, 0.1334, 0.0421], ["As", 0.1193, 0.8787, 0.0451], ["Sb", 0.3714, 0.6236, 0.0405], ["As", 0.6264, 0.3799, 0.0449], ["Sb", 0.8747, 0.1276, 0.0404], ["As", 0.6208, 0.8721, 0.0426], ["Sb", 0.8785, 0.6299, 0.0392], ["Ga", 0.9809, 0.2829, 0.9992], ["Ga", 0.2678, 0.9756, 0.0105], ["Ga", 0.9855, 0.7879, 0.9997], ["Ga", 0.2607, 0.4669, 0.0026], ["Ga", 0.4856, 0.2947, 0.0017], ["Ga", 0.7669, 0.9663, 0.0045], ["Ga", 0.4759, 0.7801, 0.0015], ["Ga", 0.7735, 0.4655, 0.0033], ["Nb", 0.5477, 0.1022, 0.8311], ["O", 0.4453, 0.8942, 0.5479], ["O", 0.0197, 0.5245, 0.7993], ["O", 0.8777, 0.8849, 0.9768], ["O", 0.1892, 0.9575, 0.5592], ["O", 0.261, 0.6137, 0.6688], ["O", 0.6395, 0.9908, 0.6914], ["O", 0.7252, 0.1683, 0.7145], ["O", 0.9509, 0.7724, 0.8175], ["O", 0.7609, 0.92, 0.7604], ["O", 0.6343, 0.6553, 0.7164], ["Nb", 0.7301, 0.5898, 0.8443], ["Nb", 0.3473, 0.6525, 0.6322], ["O", 0.2109, 0.5208, 0.9547], ["O", 0.8629, 0.9425, 0.6802], ["O", 0.7335, 0.2176, 0.4687], ["O", 0.8943, 0.888, 0.5975], ["O", 0.6824, 0.5455, 0.9709], ["Nb", 0.5663, 0.1454, 0.6885], ["O", 0.92, 0.1023, 0.7369], ["Nb", 0.9375, 0.1631, 0.8483], ["O", 0.3907, 0.2928, 0.7873], ["O", 0.0791, 0.1378, 0.8759], ["O", 0.1703, 0.3587, 0.826], ["O", 0.2759, 0.2009, 0.7148], ["O", 0.4421, 0.7574, 0.6562], ["O", 0.7012, 0.4188, 0.6092], ["Nb", 0.1684, 0.6567, 0.9274], ["O", 0.892, 0.064, 0.5203], ["O", 0.014, 0.1124, 0.6024], ["Nb", 0.7924, 0.9379, 0.6316], ["O", 0.9107, 0.3188, 0.8366], ["O", 0.8812, 0.5697, 0.8538], ["O", 0.5975, 0.253, 0.8195], ["Y", 0.6888, 0.631, 0.5011], ["O", 0.6833, 0.8297, 0.6346], ["O", 0.2621, 0.2891, 0.4624], ["O", 0.3616, 0.3653, 0.9806], ["O", 0.0647, 0.2122, 0.9611], ["O", 0.2705, 0.7777, 0.9193], ["O", 0.8518, 0.0626, 0.8224], ["Nb", 0.3722, 0.2122, 0.6008], ["O", 0.654, 0.8034, 0.5181], ["O", 0.9074, 0.2892, 0.5132], ["O", 0.1733, 0.009, 0.7006], ["Y", 0.0051, 0.9708, 0.5577], ["Nb", 0.7485, 0.2546, 0.6158], ["O", 0.6137, 0.9497, 0.8347], ["Nb", 0.2582, 0.4392, 0.4719], ["O", 0.4145, 0.3546, 0.8607], ["O", 0.5916, 0.5303, 0.5427], ["O", 0.7005, 0.6326, 0.8963], ["Nb", 0.5914, 0.6037, 0.9339], ["O", 0.2555, 0.0058, 0.8941], ["Nb", 0.9708, 0.7936, 0.47], ["O", 0.7259, 0.0275, 0.9554], ["O", 0.4651, 0.0382, 0.9456], ["Nb", 0.3346, 0.637, 0.8421], ["O", 0.7422, 0.249, 0.5614], ["O", 0.874, 0.3744, 0.9804], ["Nb", 0.0658, 0.2249, 0.6328], ["O", 0.0313, 0.9896, 0.9284], ["Nb", 0.3429, 0.9262, 0.9263], ["O", 0.6361, 0.2491, 0.6524], ["Y", 0.5838, 0.8053, 0.686], ["O", 0.1141, 0.1188, 0.4356], ["O", 0.0539, 0.1781, 0.8071], ["Nb", 0.2931, 0.0691, 0.6769], ["O", 0.4074, 0.1068, 0.8481], ["O", 0.4804, 0.6713, 0.8736], ["O", 0.2732, 0.4573, 0.5222], ["O", 0.2485, 0.5431, 0.5949], ["O", 0.881, 0.2781, 0.642], ["Nb", 0.5214, 0.8105, 0.8502], ["O", 0.2602, 0.2964, 0.5731], ["Y", 0.8767, 0.2848, 0.7096], ["Nb", 0.5693, 0.9313, 0.5165], ["O", 0.4662, 0.891, 0.8926], ["O", 0.0613, 0.6491, 0.8889], ["O", 0.8674, 0.1216, 0.8979], ["Nb", 0.1766, 0.4331, 0.5708], ["O", 0.3863, 0.0898, 0.5729], ["O", 0.6578, 0.0571, 0.5291], ["Nb", 0.878, 0.9803, 0.9239], ["O", 0.2581, 0.1052, 0.7823], ["O", 0.4249, 0.0415, 0.7078], ["O", 0.7484, 0.0857, 0.6166], ["O", 0.0437, 0.2166, 0.6846], ["Nb", 0.9514, 0.4258, 0.4966], ["O", 0.5053, 0.0786, 0.7788], ["Nb", 0.318, 0.9175, 0.5825], ["O", 0.1837, 0.6754, 0.8256], ["Y", 0.2369, 0.1891, 0.8414], ["O", 0.276, 0.5653, 0.8862], ["O", 0.2476, 0.2348, 0.9081], ["O", 0.3425, 0.8539, 0.4403], ["O", 0.0934, 0.4733, 0.4597], ["O", 0.3596, 0.8727, 0.984], ["O", 0.8194, 0.7303, 0.4621], ["O", 0.777, 0.434, 0.7208], ["Nb", 0.0334, 0.3641, 0.8027], ["O", 0.2279, 0.1838, 0.6362], ["Nb", 0.6792, 0.5313, 0.7454], ["O", 0.3161, 0.9695, 0.6338], ["O", 0.9566, 0.9316, 0.4486], ["O", 0.4893, 0.316, 0.5844], ["O", 0.6139, 0.1309, 0.8853], ["Nb", 0.7937, 0.0186, 0.7226], ["O", 0.2351, 0.032, 0.9625], ["O", 0.5331, 0.9607, 0.4674], ["O", 0.6225, 0.6169, 0.4422], ["O", 0.5745, 0.2475, 0.9609], ["O", 0.4417, 0.1646, 0.6484], ["O", 0.6691, 0.7426, 0.833], ["O", 0.7547, 0.5857, 0.7881], ["Nb", 0.5962, 0.1126, 0.9358], ["O", 0.5336, 0.7358, 0.9559], ["O", 0.8416, 0.8875, 0.8858], ["O", 0.395, 0.4906, 0.4531], ["Y", 0.3348, 0.4048, 0.9162], ["O", 0.4901, 0.4914, 0.9273], ["O", 0.0537, 0.4659, 0.5364], ["O", 0.1039, 0.7346, 0.4481], ["O", 0.2905, 0.7685, 0.5958], ["Nb", 0.0232, 0.6484, 0.8344], ["Nb", 0.5023, 0.3844, 0.8188], ["O", 0.0187, 0.3221, 0.7516], ["O", 0.5627, 0.4535, 0.7682], ["O", 0.9925, 0.8198, 0.5197], ["Nb", 0.7797, 0.1663, 0.5166], ["Nb", 0.1463, 0.1247, 0.9278], ["O", 0.5109, 0.2409, 0.7227], ["Y", 0.7971, 0.885, 0.8217], ["O", 0.8972, 0.3839, 0.4411], ["O", 0.0791, 0.7223, 0.9641], ["Nb", 0.5643, 0.4577, 0.5876], ["O", 0.4011, 0.7864, 0.8189], ["O", 0.0783, 0.3687, 0.6098], ["O", 0.8396, 0.5257, 0.5055], ["Y", 0.1063, 0.1423, 0.7429], ["Nb", 0.3837, 0.1666, 0.7562], ["O", 0.4768, 0.5458, 0.6191], ["O", 0.6268, 0.4709, 0.8431], ["O", 0.3923, 0.5295, 0.8129]]}, "definitions": "The barrier for holes is the channel's valence edge less the insulator's, and that for electrons is the insulator's conduction edge less the channel's. By our own rule, the glass's valence edge passes over one filled level for every 20 anions, which in oxides usually puts it 0.2 to 0.7 eV under the highest, and with nitrogen can put it further. Its conduction edge passes over up to as many empty levels that are spread over fewer than ten atoms.", "run_times": ["r²SCAN and HSE06 on the channel's crystal in our DFT code (8 atoms): 91 s on 16 vCPUs (AMD EPYC).", "melt, quench and vibrations of the glass with PET-MAD, 6 runs (99 atoms): 2,454 to 2,585 s each on 4 vCPUs (AMD EPYC).", "r²SCAN relaxation of the glass in our DFT code, 6 runs (99 atoms): 217 to 1,347 s each on 16 vCPUs (AMD EPYC, Intel Xeon).", "levels of the glass in our DFT code, once with HSE06 and twice with dielectric-dependent PBE0, 6 runs (99 atoms): 314 to 1,065 s each on 16 vCPUs (AMD EPYC, Intel Xeon).", "melt and quench of the insulator on the channel with PET-MAD, 10 runs (232 atoms): 1,134 to 1,478 s each on 16 vCPUs (AMD EPYC).", "r²SCAN relaxation of the stack in our DFT code, 10 runs (232 atoms): 359 to 1,336 s each on 16 vCPUs (AMD EPYC, Intel Xeon)."]}